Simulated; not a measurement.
{"formula": "K2TlPdF6", "space_group": "C2/m", "property": "refractive index and optical absorption", "method": {"name": "r²SCAN by independent particles, moved to HSE06's gap, without excitons, local fields, phonons or spin–orbit coupling", "program": "dft", "known_error": "We have no test on magnets, and in our tests on 54 other crystals with direct gaps over 1.2 eV, it missed the refractive index measured below the gap by 3% on average."}, "notes": ["Spin–orbit coupling, which is left out, may change the gap and this spectrum.", "The onsets share the error of HSE06's gap. In our one test on a magnet of a 4d or 5d metal HSE06's gap was about 2 eV wider than the measured one, and in 44 magnetic insulators of 3d metals it missed by 0.7 eV on average.", "The remaining notes are on the crystal's structure and ground state.", "r²SCAN can choose the wrong magnetic order, or give one to a crystal that really has none."], "caution": "Some of these results are doubtful; see the notes after them.", "values": {"refractive_index_at_long_wavelengths": 1.79, "electronic_permittivity": 3.19, "refractive_index_at_589_nm": 1.96, "refractive_index_at_589_nm_by_polarisation": {"along b": 1.91, "at 11° from a": 1.92, "at 19° from c": 2.04}, "birefringence_at_long_wavelengths": 0.046, "birefringence_at_589_nm": 0.124, "abbe_number": null, "onset_of_direct_absorption_at_1_per_μm_eV": 2.29, "onset_above_band_gap_eV": 0.22, "onset_of_direct_absorption_at_10_per_μm_eV": 2.84, "direct_absorption_at_589_nm_per_μm": 0, "efficiency_of_an_ideal_solar_cell_0.5_μm_thick_by_direct_absorption_percent": 12.1}, "structure": {"cell": {"a": 10.561, "b": 5.944, "c": 6.522, "beta": 120.3}, "sites": [["K", "4i", 0.2364, 0, 0.7317], ["Tl", "2a", 0, 0, 0], ["Pd", "2d", 0, 0.5, 0.5], ["F", "4i", 0.2852, 0, 0.1727], ["F", "8j", 0.0683, 0.2674, 0.3628]], "relaxed_in": "r²SCAN", "starting_structure": "a calculated one from the Alexandria database"}, "ground_state": {"method": "r²SCAN", "program": "dft", "energy_above_hull_meV_per_atom": 73, "magnetic_order": "antiferromagnetic"}, "notes_on_the_results": {"notes": ["Every transition is moved up by 1.36 eV, which makes the least direct gap 2.27 eV, as in HSE06. The band gap in HSE06 is 2.07 eV, and without phonons nothing is absorbed between the two.", "The transition across r²SCAN's least direct gap is forbidden or nearly so: its Kane energy 2|p|²/m is under 0.01 eV. No transition at that point up to 3.0 eV higher has a mean Kane energy of 1 eV.", "The polarisations' onsets lie close together: their spread, from where one reaches 1 per μm to where all do, is 0.08 eV.", "Up to 9 eV, the mean ε₂, smoothed by 0.1 eV, has 7 peaks, of which the lowest in energy and the most prominent are 0.77 at 2.4 eV, 2.5 at 3.4 eV, 2.6 at 4.0 eV and 3.3 at 7.7 eV.", "The mean index doesn't rise from 656 nm to 486, where it is 1.90 and 1.87, so it has no Abbe number.", "Sunlight (AM1.5G) offers 13.1 mA/cm² above the band gap of 2.07 eV, of which a film 500 nm thick on a mirror, with no reflection at its front, absorbs 7.5 by direct transitions. With only the radiative loss of a perfect absorber with that gap, a film's efficiency would be 12.1%. That is as uncertain as the absorption near the edge.", "The shift exceeds the gap that it corrects, so the strength of the absorption near the edge is uncertain. Where that absorption is strong, the index is uncertain too, even at long wavelengths. In a magnet one shift for all transitions is crude, and those within an ion's own shell, which colour many such crystals, are missing. With Tl, spin–orbit coupling could lower the edge by anything from almost nothing to about 1.2 eV, and no value from this spectrum is corrected for that. If p, d or f levels of Tl form a band edge, spin–orbit coupling mixes them, which can brighten a weak or forbidden transition, though not one that parity forbids.", "The remaining notes are on the crystal's structure and ground state.", "Without a U, the gap in r²SCAN of a compound with moments on an open d shell can be several times too narrow."]}, "run_times": {"this_property": ["HSE06 single point with band energies (20 atoms, 24 k-points, bands at 4 k-points, spin-polarised): 57 s on 16 vCPUs (Intel Xeon).", "r²SCAN single point with independent-particle optics (20 atoms, 120 k-points, 172 bands, k·p interpolation between the k-points, spin-polarised): 99 s on 16 vCPUs (Intel Xeon).", "r²SCAN single point with independent-particle optics (20 atoms, 120 k-points, 1 k-point for the optics, 38 empty bands, spin-polarised): 61 s on 16 vCPUs (Intel Xeon).", "Together these used 58 vCPU-minutes."]}}